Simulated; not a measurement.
{"formula": "Sc3VO7", "space_group": "C222_1", "property": "Seebeck coefficient against doping and temperature", "of": {"carriers": "holes"}, "method": {"name": "Boltzmann equation at a constant relaxation time, on HSE06's bands with spin–orbit coupling, as our own script fitted them to its levels and r²SCAN's", "program": "The DFT code and BoltzTraP2 26.3.1", "known_error": "In our only tests with gaps over 1 eV in r²SCAN, on three oxides and TiCoSb, whose gaps reach 2.2 eV, it fell short of all 14 measured coefficients, typically by a third."}, "notes": ["BoltzTraP2 interpolated the bands from 98 k-points that symmetry leaves distinct, and misses further points near the edges by about 1 meV.", "Each mass is that of one parabolic band with as many holes and the same conductivity or Seebeck coefficient.", "The values without an axis are for grains of all orientations side by side.", "While one sign of carrier conducts, the coefficient depends on how the relaxation time changes with energy, and not on its length. The second set of values has scattering in proportion to the density of states, which in doped crystals missed measurements by more, nearly always falling short, and sometimes had the wrong sign.", "Doping only moves the Fermi level in the static crystal's bands, which is crude at 10²¹ per cm³. Phonon drag and polarons are left out, and whether the crystal can be so doped or so heated isn't calculated.", "The remaining notes are on the crystal's structure and ground state.", "The gap in r²SCAN is typically 20 to 30% too narrow, by our tests."], "values": {"net_doping_per_cm3": [1e+18, 1e+19, 1e+20, 1e+21], "seebeck_coefficient_microvolt_per_K": {"300 K": [563, 366, 186, 90], "600 K": [699, 501, 310, 153], "900 K": [775, 576, 380, 199]}, "seebeck_coefficient_with_scattering_by_density_of_states_microvolt_per_K": {"300 K": [494, 298, 116, -1], "600 K": [595, 397, 204, 42], "900 K": [668, 470, 274, 94]}, "seebeck_coefficient_by_axis_microvolt_per_K": {"a": {"300 K": [554, 358, 175, 70], "600 K": [678, 480, 288, 135], "900 K": [757, 559, 363, 186]}, "b": {"300 K": [582, 386, 211, 111], "600 K": [733, 535, 343, 173], "900 K": [794, 596, 399, 210]}, "c": {"300 K": [560, 364, 183, 88], "600 K": [694, 496, 305, 148], "900 K": [775, 577, 381, 202]}}, "conductivity_over_relaxation_time_1e18_per_ohm_m_s": {"300 K": [0.018, 0.18, 1.7, 13], "600 K": [0.013, 0.13, 1.3, 11], "900 K": [0.0095, 0.095, 0.93, 8.0]}, "conductivity_over_relaxation_time_by_axis_1e18_per_ohm_m_s": {"a": {"300 K": [0.028, 0.27, 2.6, 16], "600 K": [0.018, 0.18, 1.7, 12], "900 K": [0.012, 0.12, 1.1, 9.3]}, "b": {"300 K": [0.013, 0.13, 1.3, 15], "600 K": [0.013, 0.13, 1.3, 12], "900 K": [0.01, 0.1, 1.0, 9.4]}, "c": {"300 K": [0.013, 0.13, 1.2, 9.1], "600 K": [0.0093, 0.092, 0.89, 7.0], "900 K": [0.0064, 0.064, 0.63, 5.4]}}, "fermi_level_below_the_valence_band_top_eV": {"300 K": [-0.1, -0.04, 0.03, 0.15], "600 K": [-0.28, -0.16, -0.04, 0.11], "900 K": [-0.5, -0.32, -0.14, 0.06]}, "conductivity_mass_in_electron_masses": {"300 K": [1.6, 1.6, 1.6, 2.1], "600 K": [2.1, 2.1, 2.2, 2.7], "900 K": [3.0, 3.0, 3.0, 3.5]}, "seebeck_mass_in_electron_masses": {"300 K": [1.7, 1.7, 1.8, 3.2], "600 K": [2.5, 2.5, 2.6, 3.1], "900 K": [2.9, 2.9, 3.0, 3.2]}, "highest_power_factor_over_relaxation_time_1e10_W_per_m_K2_s": {"300 K": 11, "600 K": 25, "900 K": 32}, "doping_at_that_power_factor_per_cm3": {"300 K": 1e+21, "600 K": 1e+21, "900 K": 1e+21}, "seebeck_coefficient_at_that_power_factor_microvolt_per_K": {"300 K": 90, "600 K": 153, "900 K": 199}, "with_a_coefficient_of_at_least_100_microvolt_per_K": {"highest_power_factor_over_relaxation_time_1e10_W_per_m_K2_s": {"300 K": 10}, "doping_at_that_power_factor_per_cm3": {"300 K": 7e+20}, "seebeck_coefficient_at_that_power_factor_microvolt_per_K": {"300 K": 100}}, "gap_of_these_bands_eV": 2.9}, "structure": {"cell": {"a": 7.125, "b": 9.779, "c": 6.895}, "sites": [["Sc", "4a", 0.0582, 0, 0], ["Sc", "8c", 0.2294, 0.2712, 0.7621], ["V", "4a", 0.5133, 0, 0], ["O", "4b", 0, 0.1265, 0.25], ["O", "4b", 0, 0.5685, 0.25], ["O", "4b", 0, 0.8539, 0.25], ["O", "8c", 0.1711, 0.3713, 0.0558], ["O", "8c", 0.2049, 0.3735, 0.4761]], "relaxed_in": "r²SCAN", "starting_structure": "a guess, made by putting other elements into a known structure and scaling its cell"}, "ground_state": {"method": "r²SCAN", "program": "dft", "energy_above_hull_meV_per_atom": 70, "magnetic_order": "none"}, "notes_on_the_results": {"notes": ["The bands are r²SCAN's, corrected by a fit to HSE06's own levels at 38 k-points. Near the edges the fit misses a point that is left out of it by about 3 meV, on average.", "The bands have a gap of 2.90 eV, against a gap of 1.81 eV in r²SCAN with spin–orbit coupling.", "Within 0.3 eV of their top, the valence bands have maxima at the zone-boundary point k = (0, 1, 0) (one valley), at Γ (one valley, 0.11 eV lower), at Γ (one valley, 0.14 eV lower), at a point near k = (0, 0.47, 0) (2 valleys, in one spin–orbit branch, 0.24 eV lower) and further off at other points. Here k is in the reciprocal axes of the conventional cell. Valleys with a barrier of under 15 meV between them count as one. Where the coupling parts the spins, a valley that is named for a point may lie beside it.", "The highest power factor is sought among the dopings of 10¹⁷ to 10²¹ per cm³ that give the coefficient the carriers' own sign, and leave the Fermi level within 0.5 eV of the gap. At 300, 600 and 900 K it is still rising at one of those limits. At 300 K its coefficient is under 100 μV/K in size, so the carriers' own conduction of heat would leave a poor thermoelectric."]}, "run_times": {"this_property": ["r²SCAN+SOC single point with band energies, 4 runs (22 atoms, 48 k-points): from 23 s (bands at 8 k-points) to 46 s (bands at 48 k-points) on 16 vCPUs (AMD EPYC), summing to 2.4 min.", "Gaussian-process model of a hybrid's correction to the bands, 3 runs: 2 s each on 4 vCPUs (AMD EPYC), summing to 6 s.", "HSE06+SOC single point with band energies, 4 runs (22 atoms, 3×3×3 k-mesh, light settings): from 1.8 min (bands at 9 k-points) to 1.9 min (bands at 6 k-points) on 32 vCPUs (AMD EPYC), summing to 7.5 min.", "BoltzTraP2, band interpolation and Boltzmann transport (22 atoms, 34 bands, 98 irreducible k-points): 10 s on 4 vCPUs (AMD EPYC).", "BoltzTraP2, band interpolation and search for valleys (22 atoms, 34 bands, 98 irreducible k-points): 3 s on 4 vCPUs (AMD EPYC).", "Together these used 4.7 vCPU-hours."]}}